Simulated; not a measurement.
{"formula": "C24H10N2Na2O18Zn4", "space_group": "C2/m", "property": "refractive index and optical absorption", "method": {"name": "r²SCAN+rVV10 by independent particles, moved to HSE06's gap, without excitons, local fields, phonons or spin–orbit coupling", "program": "dft", "known_error": "In our tests on 54 crystals with direct gaps over 1.2 eV, it missed the refractive index measured below the gap by 3% on average, while Abbe numbers were about a quarter too high, and absorption near the edge was often only half the measured."}, "notes": ["Local fields, which are strong in a molecule or a molecular ion, would lower the index most along its bonds, and can halve the birefringence, though they hardly changed a carbonate's.", "Coordinates of k are in the reciprocal axes of the conventional cell.", "The remaining notes are on the crystal's structure and ground state.", "The gap in r²SCAN+rVV10 is typically 20 to 30% too narrow, by our tests."], "values": {"refractive_index_at_long_wavelengths": 1.75, "electronic_permittivity": 3.07, "refractive_index_at_589_nm": 1.79, "refractive_index_at_589_nm_by_polarisation": {"nearly perpendicular to the bc plane": 1.6, "at 6° from c": 1.86, "along b": 1.91}, "birefringence_at_long_wavelengths": 0.265, "birefringence_at_589_nm": 0.304, "abbe_number": 24, "onset_of_direct_absorption_at_1_per_μm_eV": 4.44, "onset_above_band_gap_eV": 0.07, "onset_of_direct_absorption_at_10_per_μm_eV": 4.76, "direct_absorption_at_589_nm_per_μm": 0, "efficiency_of_an_ideal_solar_cell_0.5_μm_thick_by_direct_absorption_percent": 0.0}, "structure": {"cell": {"a": 10.172, "b": 17.894, "c": 7.461, "beta": 107.74}, "sites": [["Na", "4g", 0, 0.2477, 0], ["Zn", "8j", 0.1621, 0.276, 0.649], ["C", "4i", 0.298, 0, 0.0329], ["C", "4i", 0.3312, 0, 0.6782], ["C", "8j", 0.0176, 0.0388, 0.3555], ["C", "8j", 0.1794, 0.4322, 0.2357], ["C", "8j", 0.1881, 0.3615, 0.3423], ["C", "8j", 0.1965, 0.4324, 0.0563], ["C", "8j", 0.2217, 0.3636, 0.9562], ["O", "4h", 0, 0.2277, 0.5], ["O", "8j", 0.1143, 0.3306, 0.8498], ["O", "8j", 0.1579, 0.1529, 0.0315], ["O", "8j", 0.1929, 0.3652, 0.5126], ["O", "8j", 0.1954, 0.3007, 0.2569], ["N", "4h", 0, 0.0769, 0.5], ["H", "4h", 0, 0.1724, 0.5], ["H", "4i", 0.2829, 0, 0.1709], ["H", "4i", 0.3423, 0, 0.5386], ["H", "8j", 0.0311, 0.071, 0.2388]], "relaxed_in": "r²SCAN+rVV10", "starting_structure": "a measured one from the Crystallography Open Database"}, "ground_state": {"method": "r²SCAN+rVV10", "program": "dft", "energy_above_hull_meV_per_atom": 176, "magnetic_order": "none"}, "notes_on_the_results": {"notes": ["Every transition is moved up by 1.08 eV, which makes the least direct gap 4.44 eV, as in HSE06. The band gap in HSE06 is 4.38 eV, and without phonons nothing is absorbed between the two.", "The transition across r²SCAN+rVV10's least direct gap, at a point near k = (0.6, 0, −0.01), is weak: its Kane energy 2|p|²/m is 0.14 eV, as a mean over polarisations. That is summed over the 2 transitions within about 0.03 eV of the lowest. The first transition at that point whose mean Kane energy is 1 eV or more lies 0.42 eV higher.", "Some polarisation reaches 1 per μm at 4.44 eV, and at 4.77 eV all of them do, a spread of 0.32 eV. The first polarisation lies along b and the last nearly perpendicular to the bc plane, 90° apart. In between, the strongest absorption falls back to 0.66 per μm, at 4.70 eV.", "Up to 11 eV, the mean ε₂, smoothed by 0.1 eV, has 5 peaks, of which the lowest in energy and the most prominent are 4.8 at 4.9 eV, 2.2 at 6.5 eV, 2.3 at 7.2 eV and 2.4 at 8.4 eV.", "The onsets share the error of HSE06's gap. In our tests on crystals other than halides to which it gave 4 to 6 eV, HSE06 missed 14 measured band gaps by 0.4 eV on average, nearly always too narrow, and 28 edges of absorption by as much, either way."]}, "run_times": {"this_property": ["HSE06 single point with band energies (60 atoms, 12 k-points, bands at 4 k-points): 29 s on 32 vCPUs (AMD EPYC).", "r²SCAN+rVV10 single point with independent-particle optics (60 atoms, 24 k-points, 297 bands, k·p interpolation between the k-points): 48 s on 16 vCPUs (AMD EPYC).", "r²SCAN+rVV10 single point with independent-particle optics (60 atoms, 24 k-points, 1 k-point for the optics, 86 empty bands): 36 s on 16 vCPUs (AMD EPYC).", "Together these used 38 vCPU-minutes."]}}